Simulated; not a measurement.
{"molecule": "SiH(OMe)3", "what": "The cross section and rate for the ionisation of trimethoxysilane by electrons, with its polarisability, in the gas", "formula": "C3H10O3Si", "ligands": {"OMe": "methoxo"}, "about": "Each species is calculated as one molecule in vacuum, in its lowest form found. Molecules are chosen to fill series, and some have never been made.", "series": ["The ions of MH(OMe)3, in the gas", "The ions of Si(OMe)3X, in the gas", "The ions of SiHX3, in the gas", "The ions of SiH₄₋ₙ(OMe)ₙ, in the gas", "The ions of SiH(OMe)ₙ, in the gas"], "method": {"structure": "The lowest form found of the neutral, a singlet, from starts that the learned potential OrbMol-v2 proposed. It was relaxed in ωB97X-D3(BJ), in PySCF.", "cross_section": "The binary-encounter-Bethe (BEB) model of Kim and Rudd (Phys. Rev. A 50, 3954), a formula with no fitted constant, on the binding and kinetic energies of Hartree–Fock orbitals from PySCF 2.15.1. Those are in def2-TZVP. The level with the largest share (55%) of the orbital that ωB97X-D3(BJ)'s ion lacks is moved to ωB97M-V's vertical ionisation energy, as is any that lies above that, and the others keep Hartree–Fock's energies, which are often too deep. The rates depend strongly on those levels, so they're rougher than the peak. It's the total over all the ions that a collision gives, but leaves out excitation followed by autoionisation. Orbitals of like energies are listed together. Atoms beyond Ne have that basis uncontracted, and SBKJC core potentials, after Huo and Kim (Chem. Phys. Lett. 319, 576). Ionisation from those cores is left out.", "on_G₀W₀'s_levels": "The same sum, on ωB97X-D3(BJ)'s orbitals in that basis, with their binding energies from PySCF's G₀W₀ (density-fitted, by analytic continuation), and with no level moved. Each estimates a band of the photoelectron spectrum, without spin–orbit coupling, though beyond about 20 eV a real band often breaks up into satellites. Levels that DFT puts deeper than 40 eV only keep DFT's energies, and are marked so. A level's make-up is Löwdin's, in the free atoms' orbitals.", "dipole_and_polarisability": "ωB97M-V without its VV10 term, in PySCF, with all electrons in x2c-TZVPPall and diffuse functions. The polarisability is the electronic part alone, from the dipole in small static fields."}, "checks_against_measurements": ["On 13 measured peak cross sections of main-group molecules (etchants, CO2 and halides of Si, Ga, Ge and Sn), BEB on Hartree–Fock's levels is off by a mean of 1.54 Å² (20.6%), and it misses the limits that were set beforehand (20% in values, 50% in their differences, and 85% of those with the right sign). Its mean signed error is -9.8%, and its largest is 3.71 Å². Its differences between related molecules are 38% off, and 10 of the 11 that are clearly not zero have the right sign. On those 13, BEB on G₀W₀'s levels is off by 22.7%, and misses the limits too. On 7 more (alcohols, oxides of nitrogen and C2H2), which are too few to judge, the two are off by 12.5% and 20.6%, or 16.1% and 19.5% with a rough value for SiMe4.", "The rates, and the cross sections away from the peak, aren't checked.", "On 240 measured photoelectron bands up to 20 eV, of 50 small closed-shell molecules with no metal (matched in order), G₀W₀ is off by a mean of 0.24 eV (1.6%) and at most 1.0 eV, which passes the limit of 3% that was set beforehand. On 58 measured first bands of closed shells, many with heavy atoms, G₀W₀ is off by a mean of 0.15 eV (1.3%) and at most 0.5 eV, which passes the limit of 3% that was set beforehand. Radicals' aren't checked.", "On 16 measured polarisabilities (of hydrides, halides, three metallocenes and OsO4), ωB97M-V is off by a mean of 0.31 Å³ (3.6%), which passes the limit of 6% that was set beforehand, as do its trends. It had no case like this one, so this counts as unchecked."], "vertical_ionisation_energy_eV": {"ωB97M-V": 10.57, "PBE0-D3(BJ)": 10.07, "r²SCAN-D4": 9.66, "B2GP-PLYP-D3(BJ)": 10.57, "CCSD(T)": 10.8}, "Hartree–Fock_orbitals_[binding_eV,kinetic_eV,electrons]": [[12.2, 47.1, 2], [12.3, 53.7, 2, "moved to the ionisation energy"], [12.5, 50.4, 2], [12.9, 49.3, 4], [13.5, 42.9, 2], [14.4, 29.1, 2], [16.3, 41.6, 4], [16.7, 39.5, 4], [17.2, 36.3, 2], [17.6, 36.0, 2], [18.1, 41.8, 4], [19.9, 39.5, 2], [25.2, 41.2, 6], [36.5, 70.7, 4], [37.3, 65.5, 2], [306.9, 436.0, 6], [559.1, 794.4, 6]], "BEB_cross_section_Å²": {"12 eV": 0.12, "15 eV": 1.05, "20 eV": 3.79, "30 eV": 8.84, "50 eV": 13.6, "70 eV": 15.0, "100 eV": 15.1, "200 eV": 12.5, "500 eV": 7.58, "1000 eV": 4.65}, "its_peak": {"eV": 86, "Å²": 15.2}, "BEB_rate_coefficient_for_Maxwellian_electrons_m³_per_s": {"kT = 2 eV": {"value": 1.5e-16, "with_the_methods'_highest_and_lowest_ionisation_energies": [1.4e-16, 2e-16]}, "kT = 3 eV": {"value": 1.6e-15, "with_the_methods'_highest_and_lowest_ionisation_energies": [1.6e-15, 1.9e-15]}, "kT = 5 eV": {"value": 1.4e-14, "with_the_methods'_highest_and_lowest_ionisation_energies": [1.3e-14, 1.4e-14]}, "kT = 10 eV": {"value": 8.5e-14, "with_the_methods'_highest_and_lowest_ionisation_energies": [8.5e-14, 8.8e-14]}}, "on_G₀W₀'s_levels": {"G₀W₀_levels_[binding_eV,kinetic_eV,electrons,make-up]": [[11.0, 55.1, 4, "70% O 2p"], [11.3, 53.0, 2, "68% O 2p, 20% H 1s"], [11.8, 53.0, 4, "62% O 2p"], [12.5, 47.0, 2, "50% O 2p, 22% H 1s"], [13.7, 29.0, 2, "42% H 1s, 20% C 2p"], [15.3, 37.7, 6, "45% C 2p, 28% O 2p"], [15.7, 40.8, 2, "39% C 2p, 38% O 2p"], [15.9, 34.2, 2, "46% C 2p, 28% O 2p"], [16.3, 33.2, 2, "33% O 2p, 33% C 2p"], [16.7, 42.5, 4, "47% O 2p, 30% C 2p"], [18.3, 39.2, 2, "37% O 2p, 21% C 2p"], [22.5, 44.0, 4, "38% C 2s, 31% H 1s"], [23.0, 40.4, 2, "37% C 2s, 27% H 1s"], [31.1, 71.0, 4, "66% O 2s"], [31.9, 65.0, 2, "63% O 2s"], [280.9, 435.6, 6, "99% C 1s", "DFT's"], [522.8, 793.8, 6, "100% O 1s", "DFT's"]], "BEB_cross_section_Å²": {"12 eV": 0.213, "15 eV": 1.53, "20 eV": 5.01, "30 eV": 10.6, "50 eV": 15.7, "70 eV": 17.0, "100 eV": 17.0, "200 eV": 13.9, "500 eV": 8.35, "1000 eV": 5.11}, "its_peak": {"eV": 82, "Å²": 17.2}, "BEB_rate_coefficient_for_Maxwellian_electrons_m³_per_s": {"kT = 2 eV": 2.2e-16, "kT = 3 eV": 2.3e-15, "kT = 5 eV": 1.8e-14, "kT = 10 eV": 1e-13}, "agreement": "Its first level, at 10.99 eV, is 4% above ωB97M-V's vertical ionisation energy. Its peak is 13% above that on Hartree–Fock's levels, and its rate at kT = 3 eV is 39% above theirs."}, "in_ωB97M-V": {"dipole_moment_D": 1.32, "mean_polarisability_Å³": 11.0}, "atoms_in_ωB97X-D3(BJ)_Å": "Si 0.000 0.000 0.000; H 0.254 -0.897 -1.147; C 1.414 1.992 1.088; O 1.266 1.023 0.059; H 0.534 2.655 1.144; H 2.301 2.601 0.862; H 1.553 1.507 2.068; C -1.706 1.517 -1.385; O -1.432 0.773 -0.210; H -1.462 0.944 -2.297; H -1.131 2.459 -1.402; H -2.779 1.760 -1.403; C -1.229 -1.570 1.798; O -0.107 -0.787 1.423; H -1.041 -1.983 2.801; H -1.384 -2.410 1.099; H -2.147 -0.961 1.826", "run_times": ["ωB97X-D3(BJ) relaxations of a neutral species, with its vibrations, and its single points in four functionals and with spin–orbit coupling, and its ions at that structure, its Hartree–Fock orbitals and its dipole in small fields, in PySCF (17 atoms): 673 s on 8 vCPUs (AMD EPYC).", "ωB97X-D3(BJ) single points of a neutral and its cation, with the neutral's Hartree–Fock orbitals and G0W0 levels, in PySCF (17 atoms): 89 s on 8 vCPUs (AMD EPYC)."]}